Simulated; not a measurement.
{"formula": "RbAuUSeS2", "space_group": "Cmcm", "property": "electric field gradients and quadrupole couplings", "method": {"name": "r²SCAN+rVV10", "program": "dft", "known_error": "In our tests on 74 crystals, none a known magnet or with a U, 83 quadrupole couplings lay typically 10% from the measured ones, but small ones can be far off, and in four salts with nearly degenerate d orbitals Fe's Mössbauer splittings were mostly 1.6 to 3 times too large."}, "notes": ["The gradients are for atoms at rest. Vzz is the tensor's principal value of largest size. A coupling is the size of eQVzz/h, for the isotope's tabulated quadrupole moment Q (Stone, IAEA, INDC(NDS)-0833, 2021). The gradients are calculated with harder PAW data than usual, which can change the gradients at elements other than Au by about a tenth.", "Spin–orbit coupling is left out, which can move the gradients at and beside Au and U. In our tests it moved some heavy elements' by next to nothing, and Bi's in Bi₂Se₃ by over half.", "The gradients are those of the magnetic state, whose order, uneven filling of the orbitals or slight distortion can give a site a gradient or an asymmetry that the structure's symmetry forbids. Where it makes a site's atoms differ, the largest is given. An NQR line leaves out the hyperfine field of that order, which would split it.", "The remaining notes are on the crystal's structure and ground state.", "A partly filled 5f shell has several states in r²SCAN, and a calculation can end in one that is up to 0.1 eV per atom above the lowest, with another gap and another ranking of the magnetic orders.", "The ground state's moments on uranium are the spins alone, without the orbital moments that spin–orbit coupling brings. The real moments on uranium, and their order, may be quite different, or they may vanish.", "r²SCAN puts the filled 5f levels of uranium too high and the empty ones too low, so the real gap may be much wider than r²SCAN's.", "The ground state leaves out spin–orbit coupling, which may narrow its gap.", "r²SCAN+rVV10 can choose the wrong magnetic order, or give one to a crystal that really has none."], "caution": "The crystal's structure or ground state is in some doubt; see the notes after the results.", "structure": {"cell": {"a": 4.123, "b": 14.725, "c": 10.619}, "sites": [["Rb", "4c", 0, 0.2495, 0.25], ["Au", "4c", 0, 0.5526, 0.25], ["U", "4a", 0, 0, 0], ["Se", "4c", 0, 0.931, 0.25], ["S", "8f", 0, 0.3802, 0.5426]], "relaxed_in": "r²SCAN+rVV10", "starting_structure": "a calculated one from the Open Quantum Materials Database"}, "values": {"sites": {"Rb": {"Vzz_1e21_V_per_m2": -2.51, "asymmetry": 0.48, "isotope": "87Rb", "quadrupole_coupling_size_MHz": 8.12, "highest_NQR_line_MHz": 4.21}, "U": {"Vzz_1e21_V_per_m2": null}, "Se": {"Vzz_1e21_V_per_m2": -9.62, "asymmetry": 0.5}, "S": {"Vzz_1e21_V_per_m2": 9.55, "asymmetry": 0.02, "isotope": "33S", "quadrupole_coupling_size_MHz": 16.0, "highest_NQR_line_MHz": 8.01}}}, "ground_state": {"method": "r²SCAN+rVV10", "program": "dft", "energy_above_hull_meV_per_atom": 12, "magnetic_order": "antiferromagnetic"}, "notes_on_the_results": {"notes": ["In 10²¹ V/m², Vzz comes out as +15.2 (asymmetry 0.52) at U. That isn't given as a value, since the f shell may be partly filled, and this calculation can't be relied on for which of its orbitals are filled.", "By Löwdin's projections, Au's d orbitals hold 9.67 electrons, and dxy + dx²−y² − (dxz + dyz)/2 − dz² is +0.11, with z along the axis of Vzz. These counts move charge from anions to cations, so they compare only between sites with like neighbours, and to about 0.03 electron. A positive imbalance makes Vzz more positive, but uneven p orbitals, which aren't counted, often outweigh it.", "The remaining notes are on the crystal's structure and ground state.", "Against the structure on which the magnetic orders were first compared, the lowest one's relaxation strains the crystal by up to 1.7% and shifts atoms by up to 0.04 Å."]}, "run_times": {"this_property": ["r²SCAN+rVV10 single point with electric field gradients (12 atoms, 120 k-points, spin-polarised, 800 eV cutoff): 2.6 min on 16 vCPUs (Intel Xeon).", "r²SCAN+rVV10 single point (12 atoms, 120 k-points, spin-polarised): 38 s on 16 vCPUs (AMD EPYC).", "Together these used 53 vCPU-minutes."]}}